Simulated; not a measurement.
{"formula": "Y4Al2O9", "space_group": "P2_1/c", "property": "point defect", "of": {"defect": "Y on Al's site", "site": ["Al", "4e", 0.0883, 0.6801, 0.3842]}, "method": {"name": "r²SCAN supercell at one k-point, searched from several starting structures in PBEsol, corrected for its size, and set against HSE06's band edges", "program": "VASP 6.6.1, with our DFT code for the band edges and the permittivity, and pydefect 0.10.1 for the correction", "known_error": "This sort of defect wasn't checked systematically, but donors' levels deeper than 0.1 eV were 0.4 eV from measured ones on average, and anion vacancies' 0.6 eV; formation energies were 0.5 eV off for Schottky and Frenkel pairs, nearly all in halides, and a like calculation of neutral oxygen vacancies was 0.8 eV off."}, "notes": ["An electron that might trap itself beside it wasn't sought. This Y has its usual valence at a charge of 0, so at −2 the last electrons may be trapped on the host's atoms beside it. Only the nearest neighbours are listed, so longer bonds may be left out.", "The remaining notes are on the crystal's structure and ground state.", "The gap in r²SCAN is typically 20 to 30% too narrow, by our tests."], "caution": "Some of these results are doubtful; see the notes after them.", "values": {"stable_charges": null, "transition_levels": null, "formation_energy_with_fermi_level_at_valence_band_top_eV": null, "formation_energy_with_fermi_level_in_mid_gap_eV": null}, "structure": {"cell": {"a": 7.347, "b": 10.415, "c": 11.135, "beta": 108.35}, "sites": [["Y", "4e", 0.0852, 0.117, 0.4117], ["Y", "4e", 0.2321, 0.6118, 0.7131], ["Y", "4e", 0.2764, 0.0941, 0.8051], ["Y", "4e", 0.4092, 0.6326, 0.0587], ["Al", "4e", 0.0883, 0.6801, 0.3842], ["Al", "4e", 0.4551, 0.1748, 0.1243], ["O", "4e", 0.0258, 0.5244, 0.3293], ["O", "4e", 0.0332, 0.2286, 0.7477], ["O", "4e", 0.1134, 0.7366, 0.5366], ["O", "4e", 0.1891, 0.0033, 0.6064], ["O", "4e", 0.3185, 0.7228, 0.3824], ["O", "4e", 0.3218, 0.2366, 0.9779], ["O", "4e", 0.3334, 0.0002, 0.3911], ["O", "4e", 0.4329, 0.0104, 0.1414], ["O", "4e", 0.4759, 0.2418, 0.7659]], "relaxed_in": "r²SCAN", "starting_structure": "a calculated one from the Materials Project"}, "ground_state": {"method": "r²SCAN", "program": "our DFT code", "energy_above_hull_meV_per_atom": 22, "magnetic_order": "none"}, "notes_on_the_results": {"notes": ["Charges from +4 to −2 were calculated, in a supercell of 120 atoms whose images lie 11.2 Å apart. There, at one mean-value k-point, away from Γ, VASP relaxed 24 defect structures with PBEsol, and then, with r²SCAN, the best at each charge that the defect held. A relaxation stops, often at its first step in the second functional, once it is predicted to gain under 4 meV more in the first or 8 meV in the second, and that gain is counted. One that runs out of steps may have up to 50 meV left. The size correction (after Kumagai and Oba) uses a static permittivity of 12.4 to 14.3 by axis. Of two sites it is on the one that is lowest at a charge of 0, by 0.43 eV in PBEsol. Its other charges were started only there, and on another site its levels may differ.", "The band edges are HSE06's, by our DFT code, 6.1 eV apart. Aligned by the mean electrostatic potential, HSE06's valence-band top lies 0.77 eV below r²SCAN's, and its conduction-band bottom 0.21 eV above r²SCAN's, whose gap is 5.14 eV with the supercell's settings. Unless it is said below, a deep level stays put while those edges move, so its depth changes by that edge's shift.", "The defect's levels aren't settled, since at a charge of +4 a run didn't finish or didn't settle.", "The study goes on without counting those runs of the defect, so none of the numbers below is settled. As the Fermi level rises through the gap, the defect's charge goes from +3 to +1, then 0, then −1, then −2. (+3/+1) lies 0.60 eV above the valence-band top and 5.53 eV below the conduction-band bottom. It takes more than one electron at once (negative U), and there the charge +2 lies 0.10 eV higher. (+1/0) lies 1.10 eV above the valence-band top and 5.03 eV below the conduction-band bottom. (0/−1) lies 5.79 eV above the valence-band top and 0.34 eV below the conduction-band bottom. (−1/−2) lies 5.87 eV above the valence-band top and 0.26 eV below the conduction-band bottom.", "At a charge of 0, it has 5 O at 2.09 to 2.41 Å, where Al had 4 O at 1.75 Å, and lies 0.7 Å off the site, and 2 O atoms have moved 0.6 to 0.8 Å off their sites. At a charge of −1, with one unpaired electron and 55% of the atoms' spin on two Y, it has 5 O at 2.13 to 2.41 Å, where Al had 4 O at 1.75 Å, and lies 0.6 Å off the site, and one O atom has moved 0.8 Å towards the defect's site. At a charge of +1, with one unpaired electron and 81% of the atoms' spin on two O, it has 5 O at 2.11 to 2.42 Å, where Al had 4 O at 1.75 Å, and lies 1.0 Å off the site. At a charge of −2, it has 4 O at 2.10 to 2.21 Å, where Al had 4 O at 1.75 Å, and lies 0.4 Å off the site. At a charge of +3, with one unpaired electron and 78% of the atoms' spin on two O, it has 7 O at 2.14 to 2.59 Å, where Al had 4 O at 1.75 Å, and lies 1.7 Å off the site, and one O atom has moved 1.2 Å off its site.", "Formation energy, not settled: 1.59 eV with the Fermi level in mid-gap (−0.71 eV at the valence-band top and 0.99 eV at the conduction-band bottom), under the conditions of growth that favour the defect most, with chemical potentials, counted from the elements at 0 K, of −1.36 eV for Y and −0.19 eV for Al, in equilibrium with solid Y₂O₃ from the Materials Project. Where the energy is below zero, the defect would form until it had moved the Fermi level. These energies put the crystal 22 meV per atom above its competing phases of other formulas, which is within the functional's error, so it is taken as level with them, which narrows the chemical potentials' range or fixes them.", "At a charge of +1 the defect can capture an electron from the conduction-band bottom, which frees 5.03 eV. Its luminescence isn't settled, since its levels aren't, so these numbers are only for information. The atoms then move, by 5.0 amu^½ Å in mass-weighted distance, and give 1.64 eV to phonons, so the emission peaks at 3.39 eV. Of that relaxation, 0.35 eV is the correction for the cell's size, mostly for the ions' polarisation beyond it. The motion and its forces are only those within the cell. By the forces that set off that motion, the phonons' mean energy is 56 meV, and so the Huang–Rhys factor is 29. That makes the band 0.71 eV wide at half its height in the cold, and 0.80 eV at 300 K. The two states' parabolas cross 1.7 eV up, which is the classical barrier to capture without light. Any error in HSE06's gap passes into these energies.", "At a charge of +4 at least one starting structure didn't settle, or rearranged the whole cell, and is left out. That near the conduction-band bottom, and at so high a charge, (−1/−2) may not lie in the gap at all, given the error of the correction for the cell's size.", "Another form of this crystal is 2 meV per atom lower, so this one may be unstable to a distortion that this supercell can't hold."]}, "run_times": {"this_property": ["Our DFT code, r²SCAN single point (60 atoms, 12 k-points): 17 s on 16 vCPUs (AMD EPYC).", "Our DFT code, HSE06 single point with band energies (60 atoms, 6 k-points, bands at 1 k-point): 2.3 min on 32 vCPUs (AMD EPYC).", "Our DFT code, r²SCAN single point with band energies (60 atoms, 36 k-points, bands at 4 k-points): 21 s on 16 vCPUs (AMD EPYC).", "Our DFT code, r²SCAN DFPT Γ-point phonons, permittivity and Born charges with their ground state (60 atoms, 12 k-points, further k-points of its own for the field's response): 6.9 min on 16 vCPUs (AMD EPYC).", "pydefect, finite-size charge corrections, 27 runs: 2 to 4 s each on 4 vCPUs, summing to 72 s.", "Its runs, timed or not, include those on the perfect crystal, and any on an element, but not those behind its hull of competing phases."]}}